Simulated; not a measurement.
{"material": "amorphous Si₉₅Al₅ oxynitride with 85% N", "nominal_atomic_percent": {"Al": 2.1, "N": 49.37, "O": 8.71, "Si": 39.82}, "how_its_cells_were_made": "The learned potential PET-MAD-S 1.6 cooled 6 melts of about 99 atoms (starting temperature 3700 to 4200 K) at 81 to 93 K/ps, with its pressure corrected to DFT's, to 45% of their starting temperature, and then to 300 K in a few ps. VASP, in r²SCAN+rVV10 without spin, then relaxed each glass's atoms and volume at 0 K. Springs kept the hot anions from pairing. So fast a quench leaves more disorder than a real glass has, and the composition may really crystallise or unmix.", "cells": 6, "density": {"method": "The volume that VASP's r²SCAN+rVV10 gave after the learned potential's quench.", "known_error": "It was 4% from the measured density (root mean square) in 45 oxide glasses and dense films.", "g_per_cm3": 2.96}, "thermal_conductivity": {"method": "Calculated by the harmonic theory of Allen and Feldman, in r²SCAN+rVV10 without spin, by our plane-wave PAW DFT code. That relaxed each cell's atoms again at its volume, to 0.003 eV/Å, and found its force constants by perturbation theory, at 500 eV and Γ. They were interpolated to 4×4×4 wavevectors, with the long-ranged forces of the Born charges. A mode's diffusivity sums its couplings to the others by the heat flux, and we gave that sum's delta function a Gaussian's standard deviation of 1.8 to 1.9 meV, which is four spacings of the lower half of the modes. The modes have Bose–Einstein statistics, and the structure is frozen at every temperature. Anharmonicity, the long free paths of sound waves, any electrons' heat and a film's interfaces are left out.", "known_error": "It usually reads low, and it failed its check on films. For about 55 bulk oxide glasses at room temperature, it gave a median 0.8 of the measured value, and 0.65 to 1.1 for eight in ten. About a quarter of those were measured as diffusivities, which we multiplied by our own heat capacities. For 19 oxide and nitride films the median was 0.8 too, but that range was 0.5 to 1.6, and it predicted the changes between one laboratory's films no better than assuming none. In–Zn and In–Ga–Zn oxides read 0.45 to 0.75, and no oxide of Hf or Zr could be checked. Other temperatures are nearly unchecked, and the cold values can be much lower still, as Si₃N₄'s was at 100 K.", "numerical_tests": "In tests on three to fourteen oxide cells each, other k-points, a higher cutoff or HSE06 moved the value at 300 K by under 2%. Twice the atoms moved Al₂O₃'s by 2%, and SiO₂'s by −1 ± 8%. VASP's force constants, with our own sum, agreed within 3% in two cells.", "cautions": ["Some of these results are doubtful; see the notes after them."], "at_300_k_w_per_m_k": 1.36, "its_standard_error_over_the_cells": 0.02, "by_cell_at_300_k_w_per_m_k": {"1": 1.4, "2": 1.3, "3": 1.31, "4": 1.34, "5": 1.41, "6": 1.43}, "thermal_diffusivity_at_300_k_mm2_per_s": 0.666, "by_temperature_w_per_m_k": {"100 K": 0.491, "150 K": 0.802, "200 K": 1.04, "250 K": 1.23, "300 K": 1.36, "400 K": 1.55, "500 K": 1.66, "600 K": 1.73}, "notes_on_the_results": {"cautions": ["In cell 6, the Bragg reflections are near or over our limit for a glass, so there may be some crystalline order.", "In every cell, halving or doubling the Gaussian changes the value at 100 K by 12 to 23%."]}}, "minimum_thermal_conductivity": {"method": "Cahill and Pohl's formula, for comparison, with the speeds of sound from Voigt's averages of VASP's r²SCAN+rVV10 elastic constants. For those a learned potential proposed how the ions follow a strain.", "known_error": "For about 75 oxides and nitrides, the value at 300 K was a median 1.0 times the measured one, and 0.7 to 1.6 for eight in ten. Such cells' Young's moduli average about a fifth under the measured ones, so the speeds are probably a tenth low.", "longitudinal_and_transverse_speeds_km_per_s": [9.64, 5.56], "at_300_k_w_per_m_k": 1.5, "at_high_temperature_w_per_m_k": 2.3}, "thermodynamics": {"method": "Our harmonic sums over the same r²SCAN+rVV10 modes of our DFT code, at constant volume.", "known_error": "They weren't checked against measurements. They leave out anharmonicity, expansion, the glass transition and the configurational entropy.", "heat_capacity_j_per_g_k": {"100 K": 0.166, "150 K": 0.318, "200 K": 0.46, "250 K": 0.585, "300 K": 0.691, "400 K": 0.851, "500 K": 0.957, "600 K": 1.03}, "vibrational_entropy_at_300_k_j_per_k_and_mole_of_atoms": 10.3, "zero_point_energy_mev_per_atom": 110.0}, "vibrations": {"method": "Our sums over the same harmonic r²SCAN+rVV10 modes and Allen–Feldman diffusivities of our DFT code, with the cells pooled. A participation ratio is 1 where all atoms share a mode's energy equally.", "known_error": "They weren't checked against measurements. In four cells of various glasses, VASP's wavenumbers agreed within about 5 cm⁻¹ (root mean square). So small a cell describes the lowest band poorly, and overstates a localised mode's participation ratio.", "columns": ["per cent of the modes", "their mean diffusivity in mm²/s", "per cent of the conductivity at 300 K", "their mean participation ratio at Γ", "per cent of the infrared intensity at Γ, by the Born charges of every cell"], "by_wavenumber_per_cm": {"0 to 100": [0.9, 2.885, 7.1, 0.16, 0.1], "100 to 200": [7.0, 1.051, 19.1, 0.46, 0.3], "200 to 300": [11.9, 0.793, 22.5, 0.48, 1.1], "300 to 400": [13.7, 0.725, 21.3, 0.5, 3.0], "400 to 500": [12.0, 0.59, 13.3, 0.49, 6.4], "500 to 600": [8.3, 0.503, 6.6, 0.44, 5.7], "600 to 700": [8.8, 0.402, 4.5, 0.39, 7.6], "700 to 800": [8.4, 0.226, 2.0, 0.28, 14.2], "800 to 900": [8.9, 0.211, 1.5, 0.24, 26.0], "900 to 1000": [8.3, 0.236, 1.2, 0.22, 19.2], "1000 to 1100": [6.9, 0.253, 0.8, 0.2, 10.6], "1100 to 1200": [3.5, 0.219, 0.3, 0.1, 3.6], "1200 to 1300": [1.1, 0.047, 0.0, 0.03, 1.3], "1300 to 1400": [0.3, 0.052, 0.0, 0.02, 1.0]}}, "dielectric_response": {"method": "Perturbation theory in r²SCAN+rVV10 by our DFT code, on a shifted 2×2×2 mesh, with the ions' part from the harmonic modes at Γ. One soft mode can dominate that part in a cell, so these are medians over every cell.", "known_error": "These weren't themselves checked against measurements. In 356 oxide cells both constants were a median 2% above those of a method in VASP, whose static constant erred by about 25% against measured oxides. That one was 1.6 to 1.8 times too high for five of nine films with much La or Zr, and only 0.4 to 0.6 of the four highest measured constants, those of Nb₂O₅, SrTa₂O₆, LaLuO₃ and a bismuth borate.", "electronic_dielectric_constant": 3.82, "static_dielectric_constant": 8.09, "mean_born_charges_e": {"Al": 2.76, "N": -2.4, "O": -2.05, "Si": 3.28}}, "run_times": ["r²SCAN+rVV10 relaxation, perturbation theory with a field and Allen–Feldman sums in our DFT code, 6 runs (98 to 100 atoms): 310 to 397 s each on 16 vCPUs (AMD EPYC)."]}